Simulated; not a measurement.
{"formula": "AuGaO2", "space_group": "P6_3/mmc", "property": "phonon spectrum", "method": {"name": "harmonic phonons by finite displacements in r²SCAN", "program": "The DFT code for the forces and phonopy 4.13 for the interpolation, with our own scripts for the force constants and sums", "known_error": "In our tests of r²SCAN on insulators without moments, the highest optical frequency at Γ, without any longitudinal shift, was typically 1.3% from the measured one (91 crystals) and the entropy at 298 K 1.2% (62), with nine in ten within about 6 and 4%, but one soft polar mode was 30% too low."}, "notes": ["The force constants are from frozen waves at 8 distinct wavevectors, on a superlattice that is at least 12 Å across. The softest waves were calculated again with more k-points.", "The sums over the modes are given whether or not the crystal survives to each temperature, and leave out anharmonicity and thermal expansion.", "An instability between the calculated wavevectors could be missed, as could a weak one to a uniform strain.", "The Debye temperature is that of a Debye spectrum with the same mean frequency, and can lie far from the usual one, which rests on the sound waves.", "The dispersion's lines are in the reciprocal axes of the conventional cell, and run from Γ up to the wave that doubles the primitive cell. A point with * is interpolated, which is least sure for the lowest branches, and can make a real mode imaginary. Without the LO–TO splitting, its longitudinal modes may be too low at ζ = 0, and any interpolated point is less sure.", "The values leave out spin–orbit coupling."], "caution": "Some of these results are doubtful; see the notes after them.", "structure": {"cell": {"a": 3.003, "c": 12.32}, "sites": [["Au", "2c", "1/3", "2/3", 0.25], ["Ga", "2a", 0, 0, 0], ["O", "4f", "1/3", "2/3", 0.0802]], "relaxed_in": "r²SCAN", "starting_structure": "a calculated one from the Materials Project"}, "values": {"has_imaginary_modes": false, "highest_frequency_cm-1": 720, "optical_frequencies_at_gamma_cm-1": [48, 48, 59, 59, 100, 100, 146, 214, 268, 363, 363, 367, 367, 383, 383, 390, 390, 535, 658, 679, 711], "frequencies_at_zone_boundary_cm-1": {"A": [23, 23, 23, 23, 85, 85, 85, 85, 89, 89, 248, 248, 364, 364, 364, 364, 387, 387, 387, 387, 657, 657, 701, 701], "M": [73, 77, 110, 114, 120, 126, 163, 165, 183, 186, 339, 345, 345, 370, 446, 448, 462, 465, 467, 474, 591, 604, 605, 636], "L": [75, 75, 112, 112, 123, 123, 163, 163, 184, 184, 344, 344, 353, 353, 445, 445, 457, 457, 482, 482, 589, 589, 628, 628]}, "dispersion_cm-1": {"(ζ, 0, 0)": {"ζ = 0": [0, 0, 0, 48, 48, 59, 59, 100, 100, 146, 214, 268, 363, 363, 367, 367, 383, 383, 390, 390, 535, 658, 679, 711], "ζ = 1/8*": [28, 37, 62, 62, 67, 82, 112, 115, 149, 157, 209, 258, 349, 374, 378, 391, 405, 410, 419, 446, 540, 607, 668, 700], "ζ = 1/4": [59, 62, 68, 86, 91, 127, 135, 148, 191, 221, 244, 246, 341, 369, 415, 418, 419, 437, 477, 498, 557, 562, 647, 678], "ζ = 3/8*": [69, 74, 93, 106, 112, 125, 171, 172, 177, 188, 314, 315, 338, 368, 419, 440, 445, 458, 486, 489, 576, 590, 626, 653], "ζ = 1/2": [73, 77, 110, 114, 120, 126, 163, 165, 183, 186, 339, 345, 345, 370, 446, 448, 462, 465, 467, 474, 591, 604, 605, 636]}, "(ζ, ζ, 0)": {"ζ = 0": [0, 0, 0, 48, 48, 59, 59, 100, 100, 146, 214, 268, 363, 363, 367, 367, 383, 383, 390, 390, 535, 658, 679, 711], "ζ = 1/6*": [67, 71, 71, 90, 97, 125, 162, 165, 196, 220, 256, 258, 372, 392, 400, 412, 417, 429, 499, 521, 549, 566, 638, 670], "ζ = 1/4": [83, 85, 103, 104, 109, 121, 162, 169, 235, 236, 304, 305, 398, 408, 414, 427, 441, 442, 516, 526, 569, 592, 608, 638], "ζ = 1/3*": [97, 100, 100, 102, 118, 118, 150, 162, 281, 281, 286, 286, 422, 422, 423, 423, 432, 457, 522, 534, 587, 587, 613, 613], "ζ = 1/2": [73, 77, 110, 114, 120, 126, 163, 165, 183, 186, 339, 345, 345, 370, 446, 448, 462, 465, 467, 474, 591, 604, 605, 636]}, "(0, 0, ζ)": {"ζ = 0": [0, 0, 0, 48, 48, 59, 59, 100, 100, 146, 214, 268, 363, 363, 367, 367, 383, 383, 390, 390, 535, 658, 679, 711], "ζ = 1/8*": [6, 6, 25, 43, 43, 63, 63, 99, 99, 139, 219, 266, 363, 363, 367, 367, 383, 383, 389, 389, 551, 657, 681, 715], "ζ = 1/4*": [11, 11, 37, 37, 49, 71, 71, 96, 96, 124, 229, 262, 363, 363, 366, 366, 384, 384, 389, 389, 590, 657, 684, 720], "ζ = 3/8*": [17, 17, 30, 30, 70, 78, 78, 91, 91, 106, 240, 256, 364, 364, 365, 365, 385, 385, 388, 388, 632, 659, 690, 716], "ζ = 1/2": [23, 23, 23, 23, 85, 85, 85, 85, 89, 89, 248, 248, 364, 364, 364, 364, 387, 387, 387, 387, 657, 657, 701, 701]}}, "density_of_states": {"bin_width_cm-1": 40, "percent_of_modes": [0, 9, 15, 5, 9, 5, 3, 3, 4, 7, 11, 6, 6, 3, 6, 4, 3, 1]}, "mean_frequency_cm-1": 322, "mean_frequency_by_element_cm-1": {"Au": 105, "Ga": 232, "O": 475}, "debye_temperature_of_the_mean_frequency_K": 617, "widest_gap_cm-1": 0, "zero_point_energy_meV_per_atom": 59.8, "vibrational_free_energy_meV_per_atom": {"50 K": 59, "100 K": 57, "200 K": 45, "298 K": 26, "600 K": -72, "1000 K": -257}, "vibrational_entropy_J_per_K_mol_atoms": {"50 K": 2.3, "100 K": 6.9, "200 K": 15.6, "298 K": 22.8, "600 K": 38.1, "1000 K": 50.3}, "isochoric_heat_capacity_J_per_K_mol_atoms": {"50 K": 4.5, "100 K": 9.2, "200 K": 16.1, "298 K": 19.8, "600 K": 23.4, "1000 K": 24.4}, "isochoric_specific_heat_at_298_K_J_per_g_K": 0.265, "mean_on_site_force_constant_N_per_m": {"Au": 176, "Ga": 262, "O": 226}, "rms_displacement_along_one_axis_at_298_K_Å": {"Au": 0.074, "Ga": 0.065, "O": 0.07}, "rms_displacement_along_one_axis_at_0_K_Å": {"Au": 0.031, "Ga": 0.036, "O": 0.05}, "rms_displacement_by_axis_at_298_K_Å": {"Au": {"c": 0.061, "perpendicular to c": 0.08}, "Ga": {"c": 0.072, "perpendicular to c": 0.061}, "O": {"c": 0.066, "perpendicular to c": 0.072}}}, "ground_state": {"method": "r²SCAN", "program": "dft", "energy_above_hull_meV_per_atom": 3, "magnetic_order": "none"}, "notes_on_the_results": {"notes": ["With so small a gap the electrons are smeared by 0.15 eV, as a metal's are, which can put some of them across it.", "The band gap in r²SCAN is too small for Born charges, so the LO–TO splitting is left out near Γ, and the top of each band of modes may be too low. So may the highest frequency, and any gap between the bands may be too wide or not be real.", "The zone's boundary is listed only where a wave doubles the cell. The softest mode there has 57% of its kinetic energy on Au, 30% on Ga and 13% on O, and moves the atoms mostly perpendicular to c.", "The spectrum has no gap wider than 6 cm⁻¹.", "The remaining notes are on the crystal's structure and ground state.", "In r²SCAN, a gap as narrow as this crystal's is often half the real one, or less."]}, "run_times": {"this_property": ["r²SCAN single point, 2 runs (8 atoms): 13 s (1,024 k-points) and 24 s (2,592 k-points) on 4 vCPUs (AMD EPYC).", "r²SCAN single point, 36 runs: from 17 s (8 atoms, 1,024 k-points) to 1.7 min (32 atoms, 256 k-points) on 16 vCPUs (AMD EPYC), summing to 35 min.", "phonopy, phonon spectrum and thermal properties from given force constants (8 atoms): 1 s on 4 vCPUs (Intel Xeon).", "phonopy, phonon density of states from given force constants (8 atoms): 1 s on 4 vCPUs (Intel Xeon).", "phonopy, phonon dispersion from given force constants (8 atoms): 1 s on 4 vCPUs (Intel Xeon).", "Together these used 9.3 vCPU-hours."]}}